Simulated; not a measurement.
{"formula": "FeNi3", "space_group": "Imm2", "property": "magnetocrystalline anisotropy and orbital moments", "method": {"name": "r²SCAN with spin–orbit coupling, in the projected form, by second variation, summed by tetrahedra", "program": "dft", "known_error": "On 20 ferromagnetic metals in our tests, given their measured structures and orders, it had the measured easy direction for 16 and the anisotropy constant within a factor of two for 10, but another order can reverse its sign. r²SCAN has no unique form for spins that can tilt. On 60 random magnets with small cells, in the DFT code but with smearing, older PAW data and coarser k-meshes, the spin–orbit part in its multicollinear form, which we trust less, differed from the projected form's by a median of 21%, and had the other sign for 6. In the projected form, second variation came within 10% of self-consistent runs for 56 of the 58 of those that had both."}, "notes": ["The anisotropy field is 2K/M, the magnetic hardness is √(K/μ₀M²), and the bound on the energy product is for a coercivity as large as that field.", "The anisotropy is for 0 K, and includes the dipolar energy. We haven't tested the orbital moments against measurements.", "An element's sites are numbered as they come in the structure.", "The remaining notes are on the crystal's structure and ground state.", "r²SCAN puts the magnetic metals Cr, Fe and Co too low in energy beside many of their compounds, so one that has been made can seem unstable, most of all where that element is among its competing phases.", "r²SCAN can give a metal moments that are too large, or that the real one lacks, and can choose the wrong order."], "values": {"anisotropy_constant_MJ_per_m3": 0.73, "anisotropy_energy_meV_per_magnetic_atom": 0.049, "easy_axis": "b", "direction_is_clear_of_the_k_point_error": true, "anisotropy_field_T": 1.3, "magnetic_hardness_parameter": 0.7, "bound_on_the_energy_product_kJ_per_m3": 377, "spin_magnetisation_T": 1.38, "orbital_moments_μB": {"spins along b": {"Fe": 0.06, "Ni1": 0.05, "Ni2": 0.049}, "spins along a": {"Fe": 0.053, "Ni1": 0.047, "Ni2": 0.049}}}, "measured": ["Measured on Ni3Fe (Pm-3m): magnetic anisotropy constant -0.0025 MJ/m³ (K1, atomically ordered).", "Measured on Ni3Fe (Pm-3m): magnetic anisotropy constant -0.0025 MJ/m³ (K1, slowly cooled, atomically ordered).", "Measured on Ni3Fe (fcc): saturation magnetisation 1.265 T (300 K).", "Measured on Ni3Fe (Pm-3m): saturation magnetisation 1.21 T (aged for maximum atomic ordering, approximate value).", "Measured on Ni3Fe (Pm-3m): saturation magnetisation 1.265 T (300 K)."], "structure": {"cell": {"a": 2.493, "b": 8.129, "c": 4.286}, "sites": [["Fe", "2a", 0, 0, 0], ["Ni", "2b", 0, 0.5, 0.0004], ["Ni", "4d", 0, 0.2496, 0.6646]], "relaxed_in": "r²SCAN", "starting_structure": "a calculated one from the Alexandria database"}, "ground_state": {"method": "r²SCAN", "program": "dft", "energy_above_hull_meV_per_atom": 102, "magnetic_order": "ferromagnetic"}, "notes_on_the_results": {"notes": ["Spin–orbit coupling is added to the collinear state by second variation. In r²SCAN the spin moments within atomic spheres are Fe 3.04, Ni1 0.80, Ni2 0.81 μB. The magnetic atoms are taken to be those of Fe, Ni1 and Ni2.", "The easiest direction is b. Spins along a cost 0.049 meV per magnetic atom more, and along c, the hardest, 0.050. The barrier between the first two is K = 0.73 MJ/m³, to within about 0.08 from the k-points and how they are summed.", "In meV per magnetic atom, the energy along a less that along b is made of +0.058 from spin–orbit coupling in second variation with smearing, +0.002 from removing the smearing and −0.011 from the dipolar fields between the atoms (without a sample's shape). Half the change in each element's spin–orbit energy is Fe +0.015, Ni +0.042. That splits what two elements cause together equally between them, and would add up to the first part if second order were exact.", "Orbital moments are means over a site's atoms, projected on orthogonalised (Löwdin) atomic orbitals, in second variation, and positive where parallel to the atom's spin.", "The dipolar part is summed over the spin density of the run without spin–orbit coupling. It leaves out each atom's field on itself, taking an atom to be all the points that lie nearest to it.", "In its projected form, r²SCAN sees the spin density only along the direction that is being tested, so a tilt of the spins away from that direction has no exchange field.", "The finest k-mesh has 27,648 points. The directions' energies are summed on it by tetrahedra, which have no smearing but converge more slowly with the k-mesh. The density, the spin and orbital moments and the elements' shares have a Gaussian smearing of 0.1 eV. The PAW data and the cutoff, of 561 eV, are the defaults of the DFT code.", "The remaining notes are on the crystal's structure and ground state.", "The crystal lies 102 meV per atom above another structure of this formula, a measured one (COD 9013941) in space group Pm-3m."]}, "run_times": {"this_property": ["r²SCAN single point (4 atoms, 1,024 k-points, spin-polarised): 19 s on 4 vCPUs (Intel Xeon).", "NumPy and SciPy, dipolar sum over the spin density: 2 s on 4 vCPUs (Intel Xeon).", "r²SCAN single point with force-theorem magnetic anisotropy, continued from the converged state, 2 runs (4 atoms, 1,024 k-points, spin-polarised): 2.4 min (8,192-point k-mesh for the non-self-consistent bands) and 6.2 min (27,648-point k-mesh for the non-self-consistent bands) on 4 vCPUs (Intel Xeon).", "Together these used 36 vCPU-minutes."]}}